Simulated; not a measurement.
{"formula": "Ir3Ga2Al", "space_group": "P4/mmm", "property": "Mössbauer parameters", "of": {"nucleus": "193Ir"}, "method": {"name": "r²SCAN", "program": "dft", "known_error": "These runs use's own PAW data, which differ from the ground state's."}, "notes": ["Spin–orbit coupling is left out, which can move the gradients at and beside Ir. In our tests it moved some heavy elements' by next to nothing, and Bi's in Bi₂Se₃ by over half."], "values": {"sites": {"Ir1": {"isomer_shift_mm_per_s": -1.31, "quadrupole_splitting_mm_per_s": 0.04, "Vzz_1e21_V_per_m2": 0.24, "asymmetry": 0, "Vzz_axis": "along c"}, "Ir2": {"isomer_shift_mm_per_s": -0.92, "quadrupole_splitting_mm_per_s": -0.02, "Vzz_1e21_V_per_m2": -0.13, "asymmetry": 0, "Vzz_axis": "along c"}}, "mean_isomer_shift_mm_per_s": -1.05}, "structure": {"cell": {"a": 3.015, "c": 9.051}, "sites": [["Ir", "1a", 0, 0, 0], ["Ir", "2g", 0, 0, 0.3358], ["Ga", "2h", 0.5, 0.5, 0.1676], ["Al", "1d", 0.5, 0.5, 0.5]], "relaxed_in": "r²SCAN", "starting_structure": "a calculated one from the Alexandria database"}, "ground_state": {"method": "r²SCAN", "program": "dft", "energy_above_hull_meV_per_atom": 12, "magnetic_order": "none"}, "notes_on_the_results": {"notes": ["The parameters are for atoms at rest. Velocities are for the γ ray of 73 keV. The splitting has the sign of eQVzz, for the ground level's tabulated quadrupole moment Q of +751 mb (Stone, IAEA, INDC(NDS)-0833, 2021). A site's number counts its element's sites in the structure's order.", "By Löwdin's projections in the DFT code, Ir1's d orbitals hold 8.15 electrons, and dxy + dx²−y² − (dxz + dyz)/2 − dz² is 0.00, with z along the axis of Vzz; Ir2's d orbitals hold 8.17 electrons, and dxy + dx²−y² − (dxz + dyz)/2 − dz² is 0.00, with z along the axis of Vzz. These counts move charge from anions to cations, so they compare only between sites with like neighbours, and to about 0.03 electron. A positive imbalance makes Vzz more positive, but uneven p orbitals, which aren't counted, often outweigh it.", "The isomer shift is against Ir metal, from the density at the nucleus by a straight line that is fitted to the measured shifts of 7 sites. So few sites make the known error itself unsure, and five of them are complex ions, which we calculated in salts of our own choice."]}, "run_times": {"this_property": ["r²SCAN single point with electric field gradients (6 atoms, 4,704 k-points): 37 s on 4 vCPUs (Intel Xeon).", "r²SCAN single point with electric field gradients on a coarser k-mesh as a check (6 atoms, 2,250 k-points): 18 s on 4 vCPUs (Intel Xeon).", "r²SCAN single point (6 atoms, 1,024 k-points): 13 s on 4 vCPUs (AMD EPYC).", "Together these used 4.5 vCPU-minutes."]}}